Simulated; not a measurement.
{"formula": "C24H20O4PRe", "space_group": "I-4", "property": "relaxed structure and formation energy", "method": {"name": "r²SCAN+rVV10", "program": "dft", "known_error": "On molecular and organic crystals with hydrogen in our tests, none with a Hubbard U, it put 14 formation energies 0.1 eV per atom below their measured enthalpies, and made volumes 5% too small, on average. Its competing phases and elements may have used any of our builds. Put on one zero, their energies agreed within 0.13 meV per atom in nine of ten, but about one magnetic run in fifty ended in another state."}, "notes": ["The values with spin–orbit coupling rest on a further run, with no atom moved. All the others leave it out.", "The hull is built from a list of measured and predicted phases of these elements, in the same method. Most of those were relaxed by a learned potential and then loosely by DFT, which in a few left the potential's cell as it was.", "In our tests the cohesive energies of 22 transition metals missed by 0.4 eV per atom on average, and a compound carries its elements' errors in proportion.", "The formation energy leaves out zero-point energy, which matters with so much hydrogen.", "The cohesive energy is relative to free atoms, and not to free molecules.", "An organic compound can lie far above the hull and still keep, since its bonds change only over high barriers.", "The groups are judged by their atoms' distances, and leave out bonds to metals.", "A label such as H1 counts that element's sites, in the structure's order.", "Our list of phases has no other structure of this formula, so none was compared.", "In a crystal of molecules, the gap in r²SCAN+rVV10 was typically 35 to 45% narrower than by G₀W₀ in our tests."], "caution": "Some of these results are doubtful; see the notes after them.", "values": {"formation_energy_eV_per_atom": -0.167, "energy_above_hull_meV_per_atom": 208, "cohesive_energy_eV_per_atom": 5.26, "band_gap_eV": 4.12, "gap_is_direct": false, "least_direct_gap_eV": 4.19, "density_g_per_cm3": 1.91, "volume_Å3_per_atom": 10.25, "magnetic_order": "none", "formation_energy_with_spin_orbit_eV_per_atom": -0.165, "band_gap_with_spin_orbit_eV": 4.11, "least_direct_gap_with_spin_orbit_eV": 4.18, "covalent_groups_of_non_metals_per_formula_unit": {"C24H20P": 1}, "dimensions_of_bonding": 0, "is_polar": false, "nearest_neighbours_Å": {"H–C": 1.08, "C–C": 1.39, "Re–O": 1.73, "C–P": 1.79}, "neighbours": {"Re": "4 O at 1.73 Å [ReO₄ tetrahedron]", "H1, H2, H3, H4 and H5": "1 C at 1.08 Å", "C1, C2, C4, C5 and C6": "1 H at 1.08 Å and 2 C at 1.39 to 1.40 Å (C–C–C 120°)", "C3": "2 C at 1.40 Å (120° apart) and 1 P at 1.79 Å", "P": "4 C at 1.79 Å", "O": "1 Re at 1.73 Å"}, "lowest_mixture_of_other_formulas": [{"formula": "CH4", "space_group": "I-43m", "share_of_atoms": 0.425, "formation_energy_eV_per_atom": -0.258, "structure_is_from": "the Materials Project"}, {"formula": "C", "share_of_atoms": 0.385}, {"formula": "H3PO4", "space_group": "P2_1/c", "share_of_atoms": 0.16, "formation_energy_eV_per_atom": -1.641, "structure_is_from": "the Materials Project"}, {"formula": "Re2C", "space_group": "P6_3/mmc", "share_of_atoms": 0.03, "formation_energy_eV_per_atom": -0.104, "structure_is_from": "the Materials Project"}], "energy_above_that_mixture_meV_per_atom": 208}, "structure": {"cell": {"a": 12.287, "c": 6.788}, "sites": [["Re", "2a", 0, 0, 0], ["H", "8g", 0.0107, 0.261, 0.2963], ["H", "8g", 0.0324, 0.6661, 0.9554], ["H", "8g", 0.0836, 0.8623, 0.523], ["H", "8g", 0.0942, 0.2357, 0.7388], ["H", "8g", 0.2209, 0.7916, 0.7556], ["C", "8g", 0.0481, 0.7058, 0.3985], ["C", "8g", 0.054, 0.3519, 0.962], ["C", "8g", 0.0708, 0.5945, 0.4052], ["C", "8g", 0.1025, 0.7762, 0.5251], ["C", "8g", 0.1254, 0.2967, 0.8392], ["C", "8g", 0.18, 0.7363, 0.6558], ["P", "2c", 0, 0.5, 0.25], ["O", "8g", 0.1054, 0.9552, 0.852]], "relaxed_in": "r²SCAN+rVV10", "before_relaxation": {"source": "a measured one from the Crystallography Open Database", "space_group": "I-4", "cell": {"a": 12.201, "c": 7.102}, "sites": [["Re", "2a", 0, 0, 0], ["H", "8g", 0.0013, 0.2624, 0.2916], ["H", "8g", 0.0189, 0.6527, 0.9546], ["H", "8g", 0.0862, 0.8564, 0.5082], ["H", "8g", 0.1023, 0.2565, 0.7547], ["H", "8g", 0.2078, 0.7879, 0.7293], ["C", "8g", 0.047, 0.7096, 0.3848], ["C", "8g", 0.0577, 0.3602, 0.9647], ["C", "8g", 0.0677, 0.5975, 0.3997], ["C", "8g", 0.1002, 0.7798, 0.513], ["C", "8g", 0.1295, 0.3073, 0.8447], ["C", "8g", 0.1721, 0.7392, 0.6448], ["P", "2c", 0, 0.5, 0.25], ["O", "8g", 0.066, 0.92, 0.871]]}}, "measured": ["Measured at 200 K: a = 12.201 Å and c = 7.102 Å (Mukiza et al., Zeitschrift für Kristallographie - New Crystal Structures, 2015; COD 8107637). The relaxed volume is 3.1% smaller. In the measured cell, the relaxed fractional coordinates put the farthest atom 0.66 Å from its measured place. One Re atom's 4 nearest O in the measured crystal lie at a mean of 1.56 Å, and in the relaxed one the same atoms lie at a mean of 1.73 Å. Either the calculation or the measurement may be at fault, since published coordinates are often much less sure than the cell."], "notes_on_the_results": {"notes": ["DFT reaches this structure both by itself and after a learned potential has taken the relaxation's first steps. No distortion of lower symmetry was looked for, except any that an order of spins or orbitals brings, so the crystal may be unstable against one.", "The crystal's relaxation moved far from the starting structure.", "The strongest bonds, judged by their lengths, form separate C₂₄H₂₀P and ReO₄ groups, and the shortest contact between those is H–O at 2.20 Å. Between atoms other than H it is C–O at 3.09 Å.", "The formation energy is relative to hcp Re, H₂ molecules, graphite, black P (measured enthalpies usually start from red P or else from white P, which lies higher) and O₂ molecules.", "No moments survive from a start with parallel spins.", "The band gap is indirect, from a point near k = (0.17, 0.33, 0) to a point near k = (0, 0, 0.59). The least direct gap lies at a point near k = (0, 0, 0.59). Here k is in the reciprocal axes of the conventional cell."]}, "run_times": {"relaxation_and_ground_state": ["The learned potential PET-MAD, first guess at the structure, which DFT may not use (50 atoms): 21 s on 4 vCPUs (Intel Xeon).", "r²SCAN+rVV10 single point, 3 runs (50 atoms): from 8 s (3×3×3 k-mesh) to 20 s (24 k-points, spin-polarised) on 16 vCPUs (AMD EPYC), summing to 41 s.", "r²SCAN+rVV10 relaxation, 5 runs (50 atoms): from 11 s (24 k-points, 2 steps) to 72 s (24 k-points, 21 steps) on 16 vCPUs (AMD EPYC), summing to 2.3 min.", "r²SCAN+rVV10 single point with band energies, 2 runs (50 atoms, 24 k-points): 15 s (bands at 28 k-points) and 24 s (bands at 40 k-points) on 16 vCPUs (AMD EPYC).", "r²SCAN+rVV10+SOC single point with band energies (50 atoms, 3×3×3 k-mesh, bands at 11 k-points): 28 s on 16 vCPUs (AMD EPYC).", "Together these used 67 vCPU-minutes."]}}